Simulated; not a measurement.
{"formula": "LaScO3", "space_group": "Pnma", "property": "core-level shift in X-ray photoemission", "of": {"line": "Sc 2p", "reference": "scandium, in space group 194"}, "method": {"name": "r²SCAN without spin–orbit coupling, with a core electron taken out of one atom in a supercell of 80 atoms, and the valence electrons relaxed (ΔSCF). Our own script subtracts the reference crystal's result", "program": "VASP 6.6.1, with our DFT code and pydefect 0.10.1 for a charged supercell's images", "known_error": "In our tests on 16 lines of oxides with a gap, 11 shifts were 0.4 to 1.5 eV above the measured ones, by 1.1 on average, and the others, which were Ti's and those of the narrow-gap Bi₂O₂Se, were up to 0.8 below them."}, "notes": ["The hole leaves the supercell charged. The screening part includes a correction of +0.44 eV for its periodic images, with the electrons' permittivity of 4.5 to 4.7 that our DFT code gives in r²SCAN.", "Counted from the valence band's top, as the known error's measurements of such crystals are too, a shift tells as much of that top as of the atom's charge. Counted from the Fermi level, as most spectra are, the line would lie higher by up to that top's real distance from the conduction band. The top is r²SCAN's, whose error differs between kinds of state, so a small shift between two crystals with unlike tops may be the functional's.", "A positive shift is a higher binding energy than the reference's. The initial-state part is from the level's depth in the ground state, and the screening part is positive where the hole is screened less well than in the reference. Satellites, vibrations and surfaces are left out.", "The level's depth is from the crystal's own cell, and the screening part from two runs of the supercell with the same settings, with the hole and without. There the hole's atom is a species of its own, and the others may have softer PAW files.", "The reference was calculated at its measured structure.", "The remaining notes are on the crystal's structure and ground state.", "The gap in r²SCAN is typically 20 to 30% too narrow, by our tests."], "values": {"binding_energy_from_the_valence_band_top_eV": 397.96, "binding_energy_shift_eV": -0.34, "initial_state_part_eV": -2.95, "screening_part_eV": 2.61, "counted_from": "the valence band's top", "reference_counted_from": "the Fermi level"}, "structure": {"cell": {"a": 5.796, "b": 8.097, "c": 5.678}, "sites": [["La", "4c", 0.0438, 0.25, 0.4891], ["Sc", "4a", 0, 0, 0], ["O", "4c", 0.4679, 0.25, 0.598], ["O", "8d", 0.2042, 0.5522, 0.7043]], "relaxed_in": "r²SCAN", "starting_structure": "a measured one from the Crystallography Open Database"}, "ground_state": {"method": "r²SCAN", "program": "our DFT code", "energy_above_hull_meV_per_atom": 0, "magnetic_order": "none"}, "run_times": {"this_property": ["Our DFT code, r²SCAN DFPT permittivity and Born charges with their ground state (20 atoms, 36 k-points, further k-points of its own for the field's response): 14 s on 16 vCPUs (AMD EPYC).", "pydefect, image-charge correction: 2 s on 4 vCPUs (AMD EPYC).", "Its runs, timed or not, include those on its reference."]}}